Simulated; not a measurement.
{"formula": "Na3AlBi2", "space_group": "Ibam", "property": "refractive index and optical absorption", "method": {"name": "r²SCAN with spin–orbit coupling, by independent particles, with the shift that would give HSE06's gap without the coupling, and without excitons, local fields or phonons", "program": "dft", "known_error": "In our tests it missed 15 measured gaps of compounds of Tl, Pb or Bi by 0.4 eV on average, mostly too low, and eight refractive indices were 4% too high."}, "notes": ["Each transition is smeared by 0.1 eV, which limits how well an onset is placed.", "The remaining notes are on the crystal's structure and ground state.", "The ground state's two gaps alone don't show whether spin–orbit coupling has inverted the bands.", "Without spin–orbit coupling, the gap in r²SCAN+rVV10 of a compound of Pb, Bi or Po can be far wider than the real one, as it is in PbTe and Bi₂Te₃.", "With spin–orbit coupling a gap in r²SCAN+rVV10 is usually too narrow, unless the bands are inverted, so it needn't be nearer the real one than the gap without."], "caution": "Some of these results are doubtful; see the notes after them.", "structure": {"cell": {"a": 6.647, "b": 15.221, "c": 6.872}, "sites": [["Na", "4a", 0, 0, 0.25], ["Na", "8j", 0.2649, 0.3256, 0], ["Al", "4b", 0.5, 0, 0.25], ["Bi", "8j", 0.2088, 0.6155, 0]], "relaxed_in": "r²SCAN+rVV10", "starting_structure": "a calculated one, made by putting other elements into a structure from the Materials Project or the Crystallography Open Database and relaxing it with the learned potential PET-OMat"}, "values": {"refractive_index_at_long_wavelengths": 3.81, "electronic_permittivity": 14.5, "refractive_index_at_589_nm": 3.63, "refractive_index_at_589_nm_by_polarisation": {"along a": 3.16, "along b": 3.83, "along c": 3.87}, "birefringence_at_long_wavelengths": 0.59, "birefringence_at_589_nm": 0.708, "abbe_number": null, "onset_of_direct_absorption_at_1_per_μm_eV": 0.57, "onset_above_band_gap_eV": 0.37, "onset_of_direct_absorption_at_10_per_μm_eV": 1.35, "direct_absorption_at_589_nm_per_μm": 31, "efficiency_of_an_ideal_solar_cell_0.5_μm_thick_by_direct_absorption_percent": 1.3}, "ground_state": {"method": "r²SCAN+rVV10", "program": "dft", "energy_above_hull_meV_per_atom": 12, "magnetic_order": "none"}, "notes_on_the_results": {"notes": ["Every transition is moved down by 0.05 eV, which without the coupling would make the least direct gap 0.70 eV, as in HSE06. The coupling narrows r²SCAN's least direct gap by 0.47 eV, to 0.27 eV, which the shift makes 0.23 eV. It narrows r²SCAN's band gap by 0.50 eV, and the same change turns the 0.70 eV in HSE06 into 0.20 eV.", "Direct absorption that is under 1 per μm, but can still matter in a thick piece, begins at the least direct gap of 0.23 eV.", "Some polarisation reaches 1 per μm at 0.23 eV, but from 0.31 to 0.55 eV none does, and only at 0.59 eV do they all. By axis, it is first reached at 0.59 eV along a, 0.59 eV along b and 0.23 eV along c. In between, the strongest absorption falls back to 0.42 per μm, at 0.36 eV.", "Up to 7 eV, the mean ε₂, smoothed by 0.1 eV, has a peak of 14 at 3.2 eV.", "Light of 589 nm lies above the direct gap, so the index there is the real part of a complex one, which we haven't tested and which can change fast with the wavelength. The mean index doesn't rise from 656 nm to 486, where it is 3.60 and 3.42, so it has no Abbe number.", "Sunlight (AM1.5G) offers 69.0 mA/cm² above the band gap of 0.20 eV, of which a film 500 nm thick on a mirror, with no reflection at its front, absorbs 64.5. With only the radiative loss of a perfect absorber with that gap, a film's efficiency would be 1.3%.", "Without the coupling, by the same functional and shift, absorption would reach 1 per μm at 0.97 eV, which is 0.27 eV above its band gap of 0.70 eV; the spread between polarisations would be 0.11 eV; at 589 nm the absorption would be 37 per μm and the index 3.86; a film's efficiency would be 20.3%.", "A weaker band lies below the main absorption, and the onset at 1 per μm may be either's.", "The remaining notes are on the crystal's structure and ground state.", "The crystal's relaxation moved far from the starting structure."]}, "run_times": {"this_property": ["r²SCAN single point, 2 runs (12 atoms): 12 s (32 k-points) and 13 s (120 k-points) on 4 vCPUs (Intel Xeon).", "r²SCAN single point with band energies (12 atoms, 64 k-points, bands at 81 k-points): 18 s on 16 vCPUs (Intel Xeon).", "r²SCAN single point with band energies, 2 runs (12 atoms, 64 k-points): 16 s (bands at 10 k-points) and 17 s (bands at 22 k-points) on 4 vCPUs (Intel Xeon).", "HSE06 single point with band energies (12 atoms, 48 k-points, bands at 4 k-points): 39 s on 16 vCPUs (Intel Xeon).", "r²SCAN+SOC single point with band energies (12 atoms, 48 k-points, with a search for the band edges over many further k-points): 26 s on 16 vCPUs (Intel Xeon).", "r²SCAN+SOC ground state and band symmetries (12 atoms, 4×4×4 k-mesh): 66 s on 16 vCPUs (Intel Xeon).", "r²SCAN+SOC single point with independent-particle optics (12 atoms, 64 k-points, 1,728-point k-mesh for the optics, 244 bands): 11 min on 16 vCPUs (Intel Xeon).", "r²SCAN single point with independent-particle optics (12 atoms, 64 k-points, 1,728-point k-mesh for the optics, 122 bands): 63 s on 16 vCPUs (Intel Xeon).", "r²SCAN single point with independent-particle optics (12 atoms, 120 k-points, 60-point k-mesh for the optics, 122 bands, k·p interpolation between the k-points): 97 s on 4 vCPUs (Intel Xeon).", "Together these used 3.9 vCPU-hours."]}}